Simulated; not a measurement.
{"formula": "W2SeS3", "space_group": "Pm", "property": "point defect", "of": {"defect": "Se vacancy"}, "method": {"name": "r²SCAN+rVV10 supercell at one k-point, searched from several starting structures in PBEsol, corrected for its size, and set against HSE06's band edges", "program": "VASP 6.6.1, with our DFT code for the band edges and the permittivity, and pydefect 0.10.1 for the correction", "known_error": "Seven anion vacancies' levels were 0.6 eV from measured ones on average; formation energies were 0.5 eV off for Schottky and Frenkel pairs, nearly all in halides, and a like calculation of neutral oxygen vacancies was 0.8 eV off."}, "notes": ["Charges from +2 to −2 were calculated, in a supercell of 48 atoms whose images lie 9.7 Å apart. There, at one mean-value k-point, away from Γ, VASP relaxed nine defect structures with PBEsol, and then, with r²SCAN+rVV10, the best at each charge that the defect held. A relaxation stops, often at its first step in the second functional, once it is predicted to gain under 4 meV more in the first or 8 meV in the second, and that gain is counted. One that runs out of steps may have up to 50 meV left. The size correction (after Kumagai and Oba) uses a static permittivity of 5.7 to 13.7 by axis.", "The remaining notes are on the crystal's structure and ground state.", "The gap in r²SCAN+rVV10 is typically 20 to 30% too narrow, by our tests.", "With spin–orbit coupling a gap in r²SCAN+rVV10 is usually too narrow, so it needn't be nearer the real one than the gap without."], "caution": "The crystal's structure or ground state is in some doubt; see the notes after the results.", "structure": {"cell": {"a": 5.544, "b": 3.204, "c": 7.343, "beta": 120.31}, "sites": [["W", "1a", 0, 0, 0], ["W", "1b", 0.4943, 0.5, 0.9994], ["Se", "1a", 0.8442, 0, 0.2696], ["S", "1a", 0.5032, 0, 0.758], ["S", "1b", -0.0016, 0.5, 0.7539], ["S", "1b", 0.3274, 0.5, 0.2443]], "relaxed_in": "r²SCAN+rVV10", "starting_structure": "a calculated one from the Open Quantum Materials Database"}, "values": {"host_band_gap_eV": 1.54, "stable_charges": [0, -1], "transition_levels": [{"charges": "0/-1", "above_valence_band_eV": 1.04, "below_conduction_band_eV": 0.5}], "formation_energy_with_fermi_level_at_valence_band_top_eV": {"0": 1.81, "-1": 2.85, "-2": 4.44}, "formation_energy_with_fermi_level_in_mid_gap_eV": 1.81, "growth_for_these_energies": {"favours_the_defect": "most", "chemical_potentials_from_elements_at_0_K_eV": {"Se": -0.92}, "in_equilibrium_with": ["elemental W", "solid WS₂ from the Materials Project"]}, "opposite_growth": {"chemical_potentials_from_elements_at_0_K_eV": {"Se": 0.0}, "in_equilibrium_with": ["elemental Se"], "adds_to_formation_energy_eV": 0.92}, "unpaired_electrons": {"0": 0, "-1": 1}, "capture_of_a_carrier": {"charge_before": -1, "captures": "hole", "zero_phonon_line_eV": 1.04, "relaxation_energy_eV": 0.1, "mean_phonon_energy_meV": 20, "huang_rhys_factor": 4.8, "classical_barrier_to_nonradiative_capture_eV": 2.28, "emission_peak_if_radiative_eV": 0.94, "emission_width_at_300_K_eV": 0.17}}, "ground_state": {"method": "r²SCAN+rVV10", "program": "our DFT code", "energy_above_hull_meV_per_atom": 3, "magnetic_order": "none"}, "notes_on_the_results": {"notes": ["Aligned by the mean electrostatic potential, HSE06's valence-band top lies 0.22 eV below r²SCAN+rVV10's, and its conduction-band bottom 0.18 eV above r²SCAN+rVV10's, whose gap is 1.13 eV with the supercell's settings. These values leave out spin–orbit coupling, which narrows the ground state's gap by 0.13 eV. Unless it is said below, a deep level stays put while those edges move, so its depth changes by that edge's shift.", "At a charge of 0, its 3 nearest W (at first 2.53 Å away) move by under 0.05 Å on average. At a charge of −1, with one unpaired electron and 51% of the atoms' spin on one W, its 3 nearest W (at first 2.53 Å away) move by under 0.05 Å on average.", "These energies put the crystal 3 meV per atom above its competing phases of other formulas, which is within the functional's error, so it is taken as level with them, which narrows the chemical potentials' range or fixes them.", "At a charge of −1 the defect can capture a hole from the valence-band top, which frees 1.04 eV. The atoms then move, by 1.8 amu^½ Å in mass-weighted distance, and give 0.10 eV to phonons, so the emission peaks at 0.94 eV. By the forces that set off that motion, the phonons' mean energy is 20 meV, and so the Huang–Rhys factor is 4.8. That makes the band 0.10 eV wide at half its height in the cold, and 0.17 eV at 300 K. The two states' parabolas cross 2.3 eV up, which is the classical barrier to capture without light. Any error in HSE06's gap passes into these energies. Stiff modes rule the phonons' mean energy, so the Huang–Rhys factor is a lower bound. In our tests in GaN, this method's emission peaks were 0.15 to 0.9 eV too low.", "The remaining notes are on the crystal's structure and ground state.", "The crystal's relaxation moved far from the starting structure."]}, "run_times": {"this_property": ["Our DFT code, r²SCAN single point, 2 runs (6 atoms): 7 s (72 k-points) and 13 s (320 k-points) on 4 vCPUs (AMD EPYC).", "Our DFT code, r²SCAN single point with band energies, 3 runs (6 atoms): from 6 s (180 k-points, bands at 4 k-points) to 18 s (72 k-points, bands at 165 k-points) on 4 vCPUs (AMD EPYC), summing to 33 s.", "Our DFT code, HSE06 single point with band energies (6 atoms, 144 k-points, bands at 3 k-points): 67 s on 16 vCPUs (AMD EPYC).", "Our DFT code, r²SCAN DFPT Γ-point phonons, permittivity and Born charges with their ground state (6 atoms, 140 k-points, further k-points of its own for the field's response): 30 s on 16 vCPUs (AMD EPYC).", "pydefect, finite-size charge corrections, 10 runs: 2 to 3 s each on 4 vCPUs (Intel Xeon), summing to 25 s.", "Its runs, timed or not, include those on the perfect crystal, and any on an element, but not those behind its hull of competing phases."]}}